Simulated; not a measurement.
{"material": "amorphous La₀.₈Ta₀.₂O₁.₇ on 4H-SiC", "family": "amorphous insulators on GaN and silicon carbide", "design": {"channel": "4H-SiC", "host": "La", "guest": "Ta", "share": 0.2, "nitrogen": 0}, "what": "one periodic stack of amorphous La₀.₈Ta₀.₂O₁.₇ and 4H-SiC(0001), with two interfaces", "formula": "La24Ta6C120H24O63Si120", "method": "Quenched from the melt with the learned potential PET-MAD, and partly relaxed in r²SCAN with the channel's inner planes held. The barriers use this stack's line-up, HSE06 edges for the channel, and dielectric-dependent PBE0 edges for the vibrating glass. The channel is two mirrored halves, whose backs are capped with hydrogen and face each other across a gap.", "check_against_measurements": {"summary": "Barriers for holes were compared with 18 photoemission values from three groups, mostly of simple oxides on GaN. A change of insulator within one group's values was 0.63 eV off, against 1.03 eV for predicting no change, but among the metal oxides alone it was hardly better than predicting no change. Barriers for electrons failed the same check (1.6 eV off, no better than no change), and oxynitrides, the interface's own dipole and the other properties are unchecked.", "properties": {"barrier for holes": {"bar": "missed, with an error in a change of 0.63 eV, where 0.5 was allowed and predicting no change gives 1.03", "least_change_taken_as_resolved": "0.65 eV"}}, "failed": {"barrier for electrons": "an error in a change of 1.63 eV, against a bar of 0.50 and 1.60 for predicting no change"}}, "known_limit": "Against 12 measured cases on GaN and SiC, ten of this method's conduction edges were within about 0.8 eV, as often high as low. MgO's was about 3 eV too low, and that of an oxide of Al and Ti 1.5 eV too high. So a change in the barrier for electrons between insulators was no better than predicting none.", "caveats": ["By our own rule, a cell is partly crystallised if its cations' strongest Bragg peak is over half a perfect crystal's. Glassy ones have 0.15 to 0.4 of it, and some lie between.", "The hybrid's gaps of these glasses can miss those of real films by about 2 eV either way. Silica's is 9.9 eV against a measured 8.9 (Afanas'ev and Stesmans, 2000), and MgO's barriers on GaN are 2.3 eV for holes and 0.1 for electrons, against a measured 1.2 and 2.8 (Supardan and colleagues, 2019)."], "quench_ps": 13.8, "partly_crystallised": false, "strongest_bragg_peak_of_the_cations": 0.385, "barriers_ev": {"electrons": 1.075, "holes": 1.271}, "r2scan_gap_at_one_k_point_ev": 1.623, "largest_force_left_ev_angstrom": 0.062, "structure_from_learned_potential": {"lattice_angstrom": [[9.228, 5.328, 0.0], [-9.228, 5.328, 0.0], [0.0, 0.0, 44.122]], "sites_fractional": [["Si", 0.9994, 0.5037, 0.6222], ["Si", 0.1711, 0.836, 0.6213], ["Si", 0.9996, 0.0021, 0.6222], ["Si", 0.1629, 0.3338, 0.6224], ["Si", 0.3327, 0.6653, 0.6182], ["Si", 0.3372, 0.1697, 0.6238], ["Si", 0.4998, 0.5034, 0.6224], ["Si", 0.6704, 0.8356, 0.6206], ["Si", 0.4941, 0.9885, 0.6205], ["Si", 0.6685, 0.3426, 0.6208], ["Si", 0.8379, 0.6712, 0.6214], ["Si", 0.8325, 0.1675, 0.6224], ["C", 0.1668, 0.6678, 0.6065], ["C", 0.3352, 0.0028, 0.607], ["C", 0.1681, 0.1681, 0.6086], ["C", 0.3314, 0.4973, 0.6069], ["C", 0.5021, 0.8299, 0.6053], ["C", 0.4993, 0.3366, 0.6073], ["C", 0.6683, 0.6679, 0.6074], ["C", 0.8349, 0.0033, 0.6069], ["C", 0.6637, 0.1666, 0.6088], ["C", 0.8355, 0.5044, 0.6063], ["C", 0.0033, 0.8376, 0.6072], ["C", 0.9976, 0.3345, 0.6076], ["Si", 0.1666, 0.6666, 0.5639], ["Si", 0.3336, 0.0011, 0.5644], ["Si", 0.167, 0.1667, 0.565], ["Si", 0.3329, 0.4994, 0.5641], ["Si", 0.5002, 0.8325, 0.5632], ["Si", 0.4994, 0.3337, 0.5645], ["Si", 0.6669, 0.6665, 0.5644], ["Si", 0.8339, 0.0009, 0.5642], ["Si", 0.6661, 0.1668, 0.5649], ["Si", 0.8338, 0.5009, 0.564], ["Si", 0.0006, 0.8344, 0.5644], ["Si", 0.9993, 0.3333, 0.5646], ["C", 0.1667, 0.5, 0.5499], ["C", 0.3333, 0.8333, 0.5499], ["C", 0.1667, 1.0, 0.5499], ["C", 0.3333, 0.3333, 0.5499], ["C", 0.5, 0.6667, 0.5499], ["C", 0.5, 0.1667, 0.5499], ["C", 0.6667, 0.5, 0.5499], ["C", 0.8333, 0.8333, 0.5499], ["C", 0.6667, 1.0, 0.5499], ["C", 0.8333, 0.3333, 0.5499], ["C", 0.0, 0.6667, 0.5499], ["C", 0.0, 0.1667, 0.5499], ["Si", 0.1667, 0.5, 0.507], ["Si", 0.3333, 0.8333, 0.507], ["Si", 0.1667, 1.0, 0.507], ["Si", 0.3333, 0.3333, 0.507], ["Si", 0.5, 0.6667, 0.507], ["Si", 0.5, 0.1667, 0.507], ["Si", 0.6667, 0.5, 0.507], ["Si", 0.8333, 0.8333, 0.507], ["Si", 0.6667, 1.0, 0.507], ["Si", 0.8333, 0.3333, 0.507], ["Si", 0.0, 0.6667, 0.507], ["Si", 0.0, 0.1667, 0.507], ["C", 0.1667, 0.6667, 0.4927], ["C", 0.3333, 0.0, 0.4927], ["C", 0.1667, 0.1667, 0.4927], ["C", 0.3333, 0.5, 0.4927], ["C", 0.5, 0.8333, 0.4927], ["C", 0.5, 0.3333, 0.4927], ["C", 0.6667, 0.6667, 0.4927], ["C", 0.8333, 0.0, 0.4927], ["C", 0.6667, 0.1667, 0.4927], ["C", 0.8333, 0.5, 0.4927], ["C", 0.0, 0.8333, 0.4927], ["C", 0.0, 0.3333, 0.4927], ["Si", 0.1667, 0.6667, 0.4499], ["Si", 0.3333, 0.0, 0.4499], ["Si", 0.1667, 0.1667, 0.4499], ["Si", 0.3333, 0.5, 0.4499], ["Si", 0.5, 0.8333, 0.4499], ["Si", 0.5, 0.3333, 0.4499], ["Si", 0.6667, 0.6667, 0.4499], ["Si", 0.8333, 0.0, 0.4499], ["Si", 0.6667, 0.1667, 0.4499], ["Si", 0.8333, 0.5, 0.4499], ["Si", 0.0, 0.8333, 0.4499], ["Si", 0.0, 0.3333, 0.4499], ["C", 1.0, 0.5, 0.4358], ["C", 0.1667, 0.8333, 0.4358], ["C", 0.0, 0.0, 0.4358], ["C", 0.1667, 0.3333, 0.4358], ["C", 0.3333, 0.6667, 0.4358], ["C", 0.3333, 0.1667, 0.4358], ["C", 0.5, 0.5, 0.4358], ["C", 0.6667, 0.8333, 0.4358], ["C", 0.5, 1.0, 0.4358], ["C", 0.6667, 0.3333, 0.4358], ["C", 0.8333, 0.6667, 0.4358], ["C", 0.8333, 0.1667, 0.4358], ["Si", 1.0, 0.5, 0.3928], ["Si", 0.1667, 0.8333, 0.3928], ["Si", 0.0, 0.0, 0.3928], ["Si", 0.1667, 0.3333, 0.3928], ["Si", 0.3333, 0.6667, 0.3928], ["Si", 0.3333, 0.1667, 0.3928], ["Si", 0.5, 0.5, 0.3928], ["Si", 0.6667, 0.8333, 0.3928], ["Si", 0.5, 1.0, 0.3928], ["Si", 0.6667, 0.3333, 0.3928], ["Si", 0.8333, 0.6667, 0.3928], ["Si", 0.8333, 0.1667, 0.3928], ["C", 0.1667, 0.6667, 0.3785], ["C", 0.3333, 0.0, 0.3785], ["C", 0.1667, 0.1667, 0.3785], ["C", 0.3333, 0.5, 0.3785], ["C", 0.5, 0.8333, 0.3785], ["C", 0.5, 0.3333, 0.3785], ["C", 0.6667, 0.6667, 0.3785], ["C", 0.8333, 0.0, 0.3785], ["C", 0.6667, 0.1667, 0.3785], ["C", 0.8333, 0.5, 0.3785], ["C", 0.0, 0.8333, 0.3785], ["C", 0.0, 0.3333, 0.3785], ["H", 0.1667, 0.6667, 0.3543], ["H", 0.3333, 0.0, 0.3543], ["H", 0.1667, 0.1667, 0.3543], ["H", 0.3333, 0.5, 0.3543], ["H", 0.5, 0.8333, 0.3543], ["H", 0.5, 0.3333, 0.3543], ["H", 0.6667, 0.6667, 0.3543], ["H", 0.8333, 0.0, 0.3543], ["H", 0.6667, 0.1667, 0.3543], ["H", 0.8333, 0.5, 0.3543], ["H", 0.0, 0.8333, 0.3543], ["H", 0.0, 0.3333, 0.3543], ["Si", 0.9981, 0.5011, 0.9985], ["Si", 0.1643, 0.8335, 0.0009], ["Si", 0.0042, 0.0027, 0.9989], ["Si", 0.1704, 0.3324, 0.998], ["Si", 0.3317, 0.6669, 0.9993], ["Si", 0.3336, 0.1646, 0.0013], ["Si", 0.5006, 0.4999, 0.0026], ["Si", 0.665, 0.8304, 0.9993], ["Si", 0.4921, 0.9924, 0.0004], ["Si", 0.6698, 0.3408, 0.0], ["Si", 0.8355, 0.6697, 0.0014], ["Si", 0.8355, 0.1646, 0.9975], ["C", 0.1648, 0.6653, 0.0141], ["C", 0.3318, 0.9988, 0.0156], ["C", 0.1679, 0.1679, 0.0144], ["C", 0.3318, 0.4997, 0.0141], ["C", 0.4995, 0.8308, 0.0145], ["C", 0.5007, 0.3327, 0.0148], ["C", 0.6676, 0.6671, 0.015], ["C", 0.8339, 0.9991, 0.0131], ["C", 0.6663, 0.1667, 0.012], ["C", 0.8352, 0.5023, 0.015], ["C", 0.9996, 0.8363, 0.0149], ["C", 0.0014, 0.3334, 0.0121], ["Si", 0.1662, 0.666, 0.0567], ["Si", 0.333, 0.9996, 0.0575], ["Si", 0.1664, 0.1668, 0.0569], ["Si", 0.333, 0.4998, 0.0569], ["Si", 0.4998, 0.8328, 0.057], ["Si", 0.5002, 0.3334, 0.0574], ["Si", 0.6665, 0.6667, 0.0575], ["Si", 0.8335, 0.0, 0.0563], ["Si", 0.6669, 0.1667, 0.0561], ["Si", 0.8341, 0.5004, 0.0573], ["Si", 0.9999, 0.8343, 0.0572], ["Si", 0.0004, 0.3333, 0.0559], ["C", 0.1667, 0.5, 0.0712], ["C", 0.3333, 0.8333, 0.0712], ["C", 0.1667, 1.0, 0.0712], ["C", 0.3333, 0.3333, 0.0712], ["C", 0.5, 0.6667, 0.0712], ["C", 0.5, 0.1667, 0.0712], ["C", 0.6667, 0.5, 0.0712], ["C", 0.8333, 0.8333, 0.0712], ["C", 0.6667, 1.0, 0.0712], ["C", 0.8333, 0.3333, 0.0712], ["C", 0.0, 0.6667, 0.0712], ["C", 0.0, 0.1667, 0.0712], ["Si", 0.1667, 0.5, 0.1141], ["Si", 0.3333, 0.8333, 0.1141], ["Si", 0.1667, 1.0, 0.1141], ["Si", 0.3333, 0.3333, 0.1141], ["Si", 0.5, 0.6667, 0.1141], ["Si", 0.5, 0.1667, 0.1141], ["Si", 0.6667, 0.5, 0.1141], ["Si", 0.8333, 0.8333, 0.1141], ["Si", 0.6667, 1.0, 0.1141], ["Si", 0.8333, 0.3333, 0.1141], ["Si", 0.0, 0.6667, 0.1141], ["Si", 0.0, 0.1667, 0.1141], ["C", 0.1667, 0.6667, 0.1284], ["C", 0.3333, 0.0, 0.1284], ["C", 0.1667, 0.1667, 0.1284], ["C", 0.3333, 0.5, 0.1284], ["C", 0.5, 0.8333, 0.1284], ["C", 0.5, 0.3333, 0.1284], ["C", 0.6667, 0.6667, 0.1284], ["C", 0.8333, 0.0, 0.1284], ["C", 0.6667, 0.1667, 0.1284], ["C", 0.8333, 0.5, 0.1284], ["C", 0.0, 0.8333, 0.1284], ["C", 0.0, 0.3333, 0.1284], ["Si", 0.1667, 0.6667, 0.1712], ["Si", 0.3333, 0.0, 0.1712], ["Si", 0.1667, 0.1667, 0.1712], ["Si", 0.3333, 0.5, 0.1712], ["Si", 0.5, 0.8333, 0.1712], ["Si", 0.5, 0.3333, 0.1712], ["Si", 0.6667, 0.6667, 0.1712], ["Si", 0.8333, 0.0, 0.1712], ["Si", 0.6667, 0.1667, 0.1712], ["Si", 0.8333, 0.5, 0.1712], ["Si", 0.0, 0.8333, 0.1712], ["Si", 0.0, 0.3333, 0.1712], ["C", 1.0, 0.5, 0.1853], ["C", 0.1667, 0.8333, 0.1853], ["C", 0.0, 0.0, 0.1853], ["C", 0.1667, 0.3333, 0.1853], ["C", 0.3333, 0.6667, 0.1853], ["C", 0.3333, 0.1667, 0.1853], ["C", 0.5, 0.5, 0.1853], ["C", 0.6667, 0.8333, 0.1853], ["C", 0.5, 1.0, 0.1853], ["C", 0.6667, 0.3333, 0.1853], ["C", 0.8333, 0.6667, 0.1853], ["C", 0.8333, 0.1667, 0.1853], ["Si", 1.0, 0.5, 0.2283], ["Si", 0.1667, 0.8333, 0.2283], ["Si", 0.0, 0.0, 0.2283], ["Si", 0.1667, 0.3333, 0.2283], ["Si", 0.3333, 0.6667, 0.2283], ["Si", 0.3333, 0.1667, 0.2283], ["Si", 0.5, 0.5, 0.2283], ["Si", 0.6667, 0.8333, 0.2283], ["Si", 0.5, 1.0, 0.2283], ["Si", 0.6667, 0.3333, 0.2283], ["Si", 0.8333, 0.6667, 0.2283], ["Si", 0.8333, 0.1667, 0.2283], ["C", 0.1667, 0.6667, 0.2426], ["C", 0.3333, 0.0, 0.2426], ["C", 0.1667, 0.1667, 0.2426], ["C", 0.3333, 0.5, 0.2426], ["C", 0.5, 0.8333, 0.2426], ["C", 0.5, 0.3333, 0.2426], ["C", 0.6667, 0.6667, 0.2426], ["C", 0.8333, 0.0, 0.2426], ["C", 0.6667, 0.1667, 0.2426], ["C", 0.8333, 0.5, 0.2426], ["C", 0.0, 0.8333, 0.2426], ["C", 0.0, 0.3333, 0.2426], ["H", 0.1667, 0.6667, 0.2668], ["H", 0.3333, 0.0, 0.2668], ["H", 0.1667, 0.1667, 0.2668], ["H", 0.3333, 0.5, 0.2668], ["H", 0.5, 0.8333, 0.2668], ["H", 0.5, 0.3333, 0.2668], ["H", 0.6667, 0.6667, 0.2668], ["H", 0.8333, 0.0, 0.2668], ["H", 0.6667, 0.1667, 0.2668], ["H", 0.8333, 0.5, 0.2668], ["H", 0.0, 0.8333, 0.2668], ["H", 0.0, 0.3333, 0.2668], ["Ta", 0.7699, 0.8286, 0.8361], ["O", 0.4799, 0.9491, 0.6564], ["La", 0.456, 0.5705, 0.9327], ["O", 0.0343, 0.4433, 0.8647], ["La", 0.9859, 0.1539, 0.7723], ["O", 0.1849, 0.3303, 0.9608], ["La", 0.3741, 0.3395, 0.804], ["O", 0.4687, 0.784, 0.7438], ["O", 0.2644, 0.546, 0.9046], ["O", 0.9953, 0.6532, 0.9095], ["O", 0.1193, 0.9746, 0.7378], ["O", 0.6785, 0.3638, 0.9631], ["La", 0.2931, 0.5447, 0.8509], ["O", 0.9079, 0.6427, 0.7369], ["La", 0.5997, 0.0276, 0.7592], ["O", 0.339, 0.7909, 0.8607], ["O", 0.4955, 0.5129, 0.6594], ["O", 0.7611, 0.9405, 0.7697], ["Ta", 0.5413, 0.9158, 0.8747], ["O", 0.6661, 0.9966, 0.7076], ["Ta", 0.3123, 0.0859, 0.755], ["La", 0.8223, 0.9258, 0.9227], ["O", 0.8444, 0.819, 0.873], ["La", 0.8331, 0.2316, 0.8439], ["O", 0.5848, 0.0535, 0.8417], ["O", 0.6806, 0.5551, 0.913], ["La", 0.8335, 0.4195, 0.7715], ["La", 0.6383, 0.1513, 0.9346], ["O", 0.272, 0.8786, 0.7747], ["O", 0.5347, 0.5619, 0.7184], ["O", 0.1808, 0.8363, 0.6576], ["La", 0.3182, 0.3485, 0.6957], ["O", 0.4624, 0.005, 0.9002], ["O", 0.7431, 0.0654, 0.891], ["O", 0.7564, 0.406, 0.8391], ["O", 0.3382, 0.2716, 0.7462], ["La", 0.2582, 0.8023, 0.9255], ["O", 0.1616, 0.297, 0.8264], ["O", 0.7401, 0.3218, 0.7223], ["O", 0.3577, 0.3154, 0.912], ["O", 0.8371, 0.6699, 0.9645], ["O", 0.8294, 0.1605, 0.66], ["O", 0.9963, 0.5113, 0.6585], ["La", 0.1161, 0.0842, 0.8571], ["Ta", 0.2043, 0.1567, 0.9322], ["O", 0.812, 0.8336, 0.7093], ["O", 0.1871, 0.0084, 0.9082], ["O", 0.8071, 0.2052, 0.7907], ["O", 0.4738, 0.4818, 0.8495], ["O", 0.1581, 0.8344, 0.9649], ["La", 0.7173, 0.5366, 0.6972], ["O", 0.8963, 0.0231, 0.8275], ["La", 0.9663, 0.6176, 0.8533], ["Ta", 0.8291, 0.9953, 0.6896], ["O", 0.8366, 0.1578, 0.9602], ["O", 0.3495, 0.1781, 0.6609], ["O", 0.0213, 0.0179, 0.9619], ["O", 0.5864, 0.8015, 0.8407], ["O", 0.9727, 0.1451, 0.7144], ["O", 0.4697, 0.9731, 0.9642], ["O", 0.6618, 0.8157, 0.9627], ["La", 0.5559, 0.3576, 0.8739], ["O", 0.0262, 0.3904, 0.7538], ["La", 0.575, 0.1508, 0.6849], ["O", 0.0318, 0.6046, 0.7991], ["O", 0.1883, 0.0801, 0.7922], ["O", 0.673, 0.3628, 0.6574], ["O", 0.5597, 0.7887, 0.9031], ["O", 0.3334, 0.1636, 0.9645], ["O", 0.8485, 0.6812, 0.6582], ["La", 0.4614, 0.7342, 0.69], ["O", 0.1575, 0.3381, 0.6592], ["O", 0.4167, 0.0475, 0.7251], ["La", 0.2336, 0.6189, 0.7627], ["O", 0.6786, 0.8473, 0.6576], ["O", 0.4782, 0.1633, 0.7836], ["La", 0.3449, 0.9765, 0.8246], ["La", 0.6138, 0.6979, 0.7618], ["O", 0.9809, 0.4997, 0.9614], ["O", 0.9842, 0.9994, 0.6598], ["La", 0.0201, 0.8089, 0.7811], ["O", 0.3602, 0.1797, 0.8465], ["O", 0.7894, 0.3694, 0.9081], ["O", 0.3273, 0.6614, 0.9627], ["O", 0.3836, 0.5649, 0.7903], ["O", 0.0481, 0.1608, 0.9076], ["O", 0.0902, 0.8629, 0.8362], ["La", 0.0463, 0.8439, 0.6939], ["La", 0.9969, 0.3767, 0.6978], ["O", 0.2488, 0.5372, 0.7098], ["Ta", 0.8271, 0.5378, 0.9325], ["La", 0.0397, 0.3787, 0.9194], ["O", 0.7778, 0.7029, 0.8074]]}, "structure_after_r2scan": {"lattice_angstrom": [[9.228, 5.328, 0.0], [-9.228, 5.328, 0.0], [0.0, 0.0, 44.122]], "sites_fractional": [["Si", 0.9971, 0.5007, 0.6221], ["Si", 0.1702, 0.8367, 0.6212], ["Si", 0.9991, 0.001, 0.6216], ["Si", 0.1611, 0.3316, 0.6223], ["Si", 0.3314, 0.6652, 0.6119], ["Si", 0.3363, 0.1694, 0.6238], ["Si", 0.5014, 0.5037, 0.6223], ["Si", 0.6719, 0.8353, 0.6206], ["Si", 0.4929, 0.9888, 0.6208], ["Si", 0.6672, 0.3402, 0.6209], ["Si", 0.837, 0.6693, 0.6212], ["Si", 0.8318, 0.1663, 0.6222], ["C", 0.1653, 0.6669, 0.6065], ["C", 0.3346, 0.0024, 0.607], ["C", 0.1676, 0.1676, 0.6084], ["C", 0.331, 0.4976, 0.6071], ["C", 0.5018, 0.8297, 0.6054], ["C", 0.4989, 0.3363, 0.6073], ["C", 0.6682, 0.6676, 0.6072], ["C", 0.8344, 0.0026, 0.6066], ["C", 0.663, 0.1651, 0.6087], ["C", 0.8345, 0.5024, 0.6063], ["C", 0.0024, 0.8362, 0.607], ["C", 0.9971, 0.3335, 0.6075], ["Si", 0.1653, 0.6665, 0.5632], ["Si", 0.3335, 0.0016, 0.5645], ["Si", 0.1666, 0.1663, 0.5651], ["Si", 0.3329, 0.4986, 0.5634], ["Si", 0.5011, 0.8332, 0.5627], ["Si", 0.4998, 0.3338, 0.5647], ["Si", 0.6673, 0.6664, 0.5645], ["Si", 0.8341, 0.0007, 0.5642], ["Si", 0.6658, 0.1667, 0.565], ["Si", 0.8333, 0.5001, 0.5642], ["Si", 0.0005, 0.8344, 0.5644], ["Si", 0.9986, 0.3325, 0.5647], ["C", 0.1667, 0.5, 0.5499], ["C", 0.3333, 0.8333, 0.5499], ["C", 0.1667, 1.0, 0.5499], ["C", 0.3333, 0.3333, 0.5499], ["C", 0.5, 0.6667, 0.5499], ["C", 0.5, 0.1667, 0.5499], ["C", 0.6667, 0.5, 0.5499], ["C", 0.8333, 0.8333, 0.5499], ["C", 0.6667, 1.0, 0.5499], ["C", 0.8333, 0.3333, 0.5499], ["C", 0.0, 0.6667, 0.5499], ["C", 0.0, 0.1667, 0.5499], ["Si", 0.1667, 0.5, 0.507], ["Si", 0.3333, 0.8333, 0.507], ["Si", 0.1667, 1.0, 0.507], ["Si", 0.3333, 0.3333, 0.507], ["Si", 0.5, 0.6667, 0.507], ["Si", 0.5, 0.1667, 0.507], ["Si", 0.6667, 0.5, 0.507], ["Si", 0.8333, 0.8333, 0.507], ["Si", 0.6667, 1.0, 0.507], ["Si", 0.8333, 0.3333, 0.507], ["Si", 0.0, 0.6667, 0.507], ["Si", 0.0, 0.1667, 0.507], ["C", 0.1667, 0.6667, 0.4927], ["C", 0.3333, 0.0, 0.4927], ["C", 0.1667, 0.1667, 0.4927], ["C", 0.3333, 0.5, 0.4927], ["C", 0.5, 0.8333, 0.4927], ["C", 0.5, 0.3333, 0.4927], ["C", 0.6667, 0.6667, 0.4927], ["C", 0.8333, 0.0, 0.4927], ["C", 0.6667, 0.1667, 0.4927], ["C", 0.8333, 0.5, 0.4927], ["C", 0.0, 0.8333, 0.4927], ["C", 0.0, 0.3333, 0.4927], ["Si", 0.1667, 0.6667, 0.4499], ["Si", 0.3333, 0.0, 0.4499], ["Si", 0.1667, 0.1667, 0.4499], ["Si", 0.3333, 0.5, 0.4499], ["Si", 0.5, 0.8333, 0.4499], ["Si", 0.5, 0.3333, 0.4499], ["Si", 0.6667, 0.6667, 0.4499], ["Si", 0.8333, 0.0, 0.4499], ["Si", 0.6667, 0.1667, 0.4499], ["Si", 0.8333, 0.5, 0.4499], ["Si", 0.0, 0.8333, 0.4499], ["Si", 0.0, 0.3333, 0.4499], ["C", 1.0, 0.5, 0.4358], ["C", 0.1667, 0.8333, 0.4358], ["C", 0.0, 0.0, 0.4358], ["C", 0.1667, 0.3333, 0.4358], ["C", 0.3333, 0.6667, 0.4358], ["C", 0.3333, 0.1667, 0.4358], ["C", 0.5, 0.5, 0.4358], ["C", 0.6667, 0.8333, 0.4358], ["C", 0.5, 1.0, 0.4358], ["C", 0.6667, 0.3333, 0.4358], ["C", 0.8333, 0.6667, 0.4358], ["C", 0.8333, 0.1667, 0.4358], ["Si", 1.0, 0.5, 0.3928], ["Si", 0.1667, 0.8333, 0.3928], ["Si", 0.0, 0.0, 0.3928], ["Si", 0.1667, 0.3333, 0.3928], ["Si", 0.3333, 0.6667, 0.3928], ["Si", 0.3333, 0.1667, 0.3928], ["Si", 0.5, 0.5, 0.3928], ["Si", 0.6667, 0.8333, 0.3928], ["Si", 0.5, 1.0, 0.3928], ["Si", 0.6667, 0.3333, 0.3928], ["Si", 0.8333, 0.6667, 0.3928], ["Si", 0.8333, 0.1667, 0.3928], ["C", 0.1667, 0.6667, 0.3785], ["C", 0.3333, 0.0, 0.3785], ["C", 0.1667, 0.1667, 0.3785], ["C", 0.3333, 0.5, 0.3785], ["C", 0.5, 0.8333, 0.3785], ["C", 0.5, 0.3333, 0.3785], ["C", 0.6667, 0.6667, 0.3785], ["C", 0.8333, 0.0, 0.3785], ["C", 0.6667, 0.1667, 0.3785], ["C", 0.8333, 0.5, 0.3785], ["C", 0.0, 0.8333, 0.3785], ["C", 0.0, 0.3333, 0.3785], ["H", 0.1667, 0.6667, 0.3543], ["H", 0.3333, 0.0, 0.3543], ["H", 0.1667, 0.1667, 0.3543], ["H", 0.3333, 0.5, 0.3543], ["H", 0.5, 0.8333, 0.3543], ["H", 0.5, 0.3333, 0.3543], ["H", 0.6667, 0.6667, 0.3543], ["H", 0.8333, 0.0, 0.3543], ["H", 0.6667, 0.1667, 0.3543], ["H", 0.8333, 0.5, 0.3543], ["H", 0.0, 0.8333, 0.3543], ["H", 0.0, 0.3333, 0.3543], ["Si", 0.9979, 0.4996, 0.9984], ["Si", 0.1639, 0.8323, 0.0005], ["Si", 0.0032, 0.001, 0.9989], ["Si", 0.1685, 0.3295, 0.9978], ["Si", 0.3315, 0.6688, 0.9991], ["Si", 0.3309, 0.1615, 0.0012], ["Si", 0.5005, 0.4987, 0.0094], ["Si", 0.6637, 0.8304, 0.9992], ["Si", 0.4918, 0.9924, 0.0001], ["Si", 0.6709, 0.3391, 0.9997], ["Si", 0.8369, 0.668, 0.001], ["Si", 0.8347, 0.1633, 0.9974], ["C", 0.1646, 0.6643, 0.014], ["C", 0.3313, 0.9979, 0.0155], ["C", 0.1671, 0.1666, 0.0145], ["C", 0.3325, 0.4994, 0.0135], ["C", 0.4992, 0.8309, 0.0145], ["C", 0.5002, 0.331, 0.0146], ["C", 0.6678, 0.6662, 0.0148], ["C", 0.833, 0.9977, 0.0129], ["C", 0.6659, 0.166, 0.012], ["C", 0.8348, 0.5009, 0.0149], ["C", 0.999, 0.8348, 0.0148], ["C", 0.0015, 0.3324, 0.012], ["Si", 0.1661, 0.6663, 0.0565], ["Si", 0.3323, 0.999, 0.0573], ["Si", 0.1656, 0.1659, 0.0569], ["Si", 0.3321, 0.4999, 0.0576], ["Si", 0.4998, 0.8333, 0.0568], ["Si", 0.5002, 0.332, 0.0581], ["Si", 0.6677, 0.6675, 0.0581], ["Si", 0.8332, 1.0, 0.0561], ["Si", 0.6671, 0.1665, 0.0559], ["Si", 0.8346, 0.5002, 0.0571], ["Si", 0.0001, 0.8339, 0.057], ["Si", 0.0, 0.3326, 0.0558], ["C", 0.1667, 0.5, 0.0712], ["C", 0.3333, 0.8333, 0.0712], ["C", 0.1667, 1.0, 0.0712], ["C", 0.3333, 0.3333, 0.0712], ["C", 0.5, 0.6667, 0.0712], ["C", 0.5, 0.1667, 0.0712], ["C", 0.6667, 0.5, 0.0712], ["C", 0.8333, 0.8333, 0.0712], ["C", 0.6667, 1.0, 0.0712], ["C", 0.8333, 0.3333, 0.0712], ["C", 0.0, 0.6667, 0.0712], ["C", 0.0, 0.1667, 0.0712], ["Si", 0.1667, 0.5, 0.1141], ["Si", 0.3333, 0.8333, 0.1141], ["Si", 0.1667, 1.0, 0.1141], ["Si", 0.3333, 0.3333, 0.1141], ["Si", 0.5, 0.6667, 0.1141], ["Si", 0.5, 0.1667, 0.1141], ["Si", 0.6667, 0.5, 0.1141], ["Si", 0.8333, 0.8333, 0.1141], ["Si", 0.6667, 1.0, 0.1141], ["Si", 0.8333, 0.3333, 0.1141], ["Si", 0.0, 0.6667, 0.1141], ["Si", 0.0, 0.1667, 0.1141], ["C", 0.1667, 0.6667, 0.1284], ["C", 0.3333, 0.0, 0.1284], ["C", 0.1667, 0.1667, 0.1284], ["C", 0.3333, 0.5, 0.1284], ["C", 0.5, 0.8333, 0.1284], ["C", 0.5, 0.3333, 0.1284], ["C", 0.6667, 0.6667, 0.1284], ["C", 0.8333, 0.0, 0.1284], ["C", 0.6667, 0.1667, 0.1284], ["C", 0.8333, 0.5, 0.1284], ["C", 0.0, 0.8333, 0.1284], ["C", 0.0, 0.3333, 0.1284], ["Si", 0.1667, 0.6667, 0.1712], ["Si", 0.3333, 0.0, 0.1712], ["Si", 0.1667, 0.1667, 0.1712], ["Si", 0.3333, 0.5, 0.1712], ["Si", 0.5, 0.8333, 0.1712], ["Si", 0.5, 0.3333, 0.1712], ["Si", 0.6667, 0.6667, 0.1712], ["Si", 0.8333, 0.0, 0.1712], ["Si", 0.6667, 0.1667, 0.1712], ["Si", 0.8333, 0.5, 0.1712], ["Si", 0.0, 0.8333, 0.1712], ["Si", 0.0, 0.3333, 0.1712], ["C", 1.0, 0.5, 0.1853], ["C", 0.1667, 0.8333, 0.1853], ["C", 0.0, 0.0, 0.1853], ["C", 0.1667, 0.3333, 0.1853], ["C", 0.3333, 0.6667, 0.1853], ["C", 0.3333, 0.1667, 0.1853], ["C", 0.5, 0.5, 0.1853], ["C", 0.6667, 0.8333, 0.1853], ["C", 0.5, 1.0, 0.1853], ["C", 0.6667, 0.3333, 0.1853], ["C", 0.8333, 0.6667, 0.1853], ["C", 0.8333, 0.1667, 0.1853], ["Si", 1.0, 0.5, 0.2283], ["Si", 0.1667, 0.8333, 0.2283], ["Si", 0.0, 0.0, 0.2283], ["Si", 0.1667, 0.3333, 0.2283], ["Si", 0.3333, 0.6667, 0.2283], ["Si", 0.3333, 0.1667, 0.2283], ["Si", 0.5, 0.5, 0.2283], ["Si", 0.6667, 0.8333, 0.2283], ["Si", 0.5, 1.0, 0.2283], ["Si", 0.6667, 0.3333, 0.2283], ["Si", 0.8333, 0.6667, 0.2283], ["Si", 0.8333, 0.1667, 0.2283], ["C", 0.1667, 0.6667, 0.2426], ["C", 0.3333, 0.0, 0.2426], ["C", 0.1667, 0.1667, 0.2426], ["C", 0.3333, 0.5, 0.2426], ["C", 0.5, 0.8333, 0.2426], ["C", 0.5, 0.3333, 0.2426], ["C", 0.6667, 0.6667, 0.2426], ["C", 0.8333, 0.0, 0.2426], ["C", 0.6667, 0.1667, 0.2426], ["C", 0.8333, 0.5, 0.2426], ["C", 0.0, 0.8333, 0.2426], ["C", 0.0, 0.3333, 0.2426], ["H", 0.1667, 0.6667, 0.2668], ["H", 0.3333, 0.0, 0.2668], ["H", 0.1667, 0.1667, 0.2668], ["H", 0.3333, 0.5, 0.2668], ["H", 0.5, 0.8333, 0.2668], ["H", 0.5, 0.3333, 0.2668], ["H", 0.6667, 0.6667, 0.2668], ["H", 0.8333, 0.0, 0.2668], ["H", 0.6667, 0.1667, 0.2668], ["H", 0.8333, 0.5, 0.2668], ["H", 0.0, 0.8333, 0.2668], ["H", 0.0, 0.3333, 0.2668], ["Ta", 0.775, 0.8217, 0.8368], ["O", 0.4789, 0.9457, 0.6564], ["La", 0.4524, 0.5681, 0.9322], ["O", 0.0339, 0.4343, 0.8648], ["La", 0.9928, 0.1495, 0.7733], ["O", 0.1873, 0.3303, 0.9608], ["La", 0.3763, 0.3277, 0.8039], ["O", 0.4807, 0.7742, 0.7453], ["O", 0.2654, 0.5435, 0.9047], ["O", 0.9959, 0.6475, 0.9095], ["O", 0.1289, 0.959, 0.7375], ["O", 0.6758, 0.3605, 0.9628], ["La", 0.2926, 0.5353, 0.8502], ["O", 0.8902, 0.6371, 0.7393], ["La", 0.6017, 0.0133, 0.7626], ["O", 0.3401, 0.7815, 0.8606], ["O", 0.4927, 0.5145, 0.6591], ["O", 0.7725, 0.9273, 0.7709], ["Ta", 0.5439, 0.9068, 0.874], ["O", 0.6737, 0.9994, 0.709], ["Ta", 0.3203, 0.0767, 0.7551], ["La", 0.8211, 0.918, 0.9229], ["O", 0.8518, 0.8198, 0.8741], ["La", 0.8338, 0.2237, 0.8437], ["O", 0.5867, 0.0363, 0.8396], ["O", 0.6809, 0.5512, 0.9129], ["La", 0.8359, 0.4133, 0.7712], ["La", 0.6378, 0.1457, 0.9339], ["O", 0.2827, 0.8719, 0.7757], ["O", 0.5348, 0.5527, 0.7189], ["O", 0.179, 0.8332, 0.6573], ["La", 0.3184, 0.3435, 0.6956], ["O", 0.4637, 0.9985, 0.8989], ["O", 0.742, 0.0572, 0.8909], ["O", 0.7547, 0.3957, 0.8396], ["O", 0.3425, 0.2595, 0.7448], ["La", 0.2588, 0.8, 0.9253], ["O", 0.1607, 0.2885, 0.8249], ["O", 0.7539, 0.3299, 0.7204], ["O", 0.3567, 0.3135, 0.9123], ["O", 0.8345, 0.6674, 0.9642], ["O", 0.8294, 0.1587, 0.6599], ["O", 0.9982, 0.5104, 0.6584], ["La", 0.115, 0.0778, 0.8577], ["Ta", 0.2032, 0.1539, 0.9324], ["O", 0.8079, 0.8301, 0.7079], ["O", 0.1893, 0.006, 0.9089], ["O", 0.8108, 0.1965, 0.7902], ["O", 0.4731, 0.4726, 0.8494], ["O", 0.1566, 0.8322, 0.9646], ["La", 0.7197, 0.5308, 0.6973], ["O", 0.8983, 0.0168, 0.8278], ["La", 0.9639, 0.6094, 0.8531], ["Ta", 0.8329, 0.9975, 0.6894], ["O", 0.8352, 0.1557, 0.9601], ["O", 0.3472, 0.1772, 0.6609], ["O", 0.0203, 0.0165, 0.9618], ["O", 0.5899, 0.7902, 0.8414], ["O", 0.9851, 0.1433, 0.7132], ["O", 0.4697, 0.9723, 0.9639], ["O", 0.6574, 0.808, 0.9628], ["La", 0.5547, 0.3506, 0.8745], ["O", 0.0304, 0.3864, 0.7535], ["La", 0.581, 0.1461, 0.6859], ["O", 0.0346, 0.5969, 0.7988], ["O", 0.1918, 0.0723, 0.7915], ["O", 0.6701, 0.3564, 0.6575], ["O", 0.5613, 0.779, 0.9029], ["O", 0.3346, 0.1641, 0.9646], ["O", 0.8466, 0.6777, 0.6578], ["La", 0.4751, 0.7311, 0.6931], ["O", 0.1585, 0.3377, 0.6589], ["O", 0.4289, 0.0386, 0.7263], ["La", 0.2403, 0.6121, 0.7636], ["O", 0.679, 0.8497, 0.6574], ["O", 0.484, 0.1598, 0.7841], ["La", 0.3446, 0.9684, 0.8256], ["La", 0.6246, 0.6857, 0.7634], ["O", 0.9788, 0.4962, 0.9613], ["O", 0.9847, 0.9974, 0.6591], ["La", 0.0235, 0.8034, 0.7813], ["O", 0.3591, 0.1718, 0.8472], ["O", 0.7886, 0.3649, 0.9081], ["O", 0.3263, 0.6602, 0.9626], ["O", 0.3873, 0.5548, 0.7908], ["O", 0.0478, 0.1572, 0.9075], ["O", 0.0896, 0.8566, 0.8366], ["La", 0.0428, 0.8446, 0.6927], ["La", 0.0006, 0.3761, 0.6978], ["O", 0.2532, 0.5411, 0.7091], ["Ta", 0.8272, 0.5337, 0.9326], ["La", 0.0382, 0.3752, 0.9192], ["O", 0.7837, 0.6917, 0.8091]]}, "definitions": "The barrier for holes is the channel's valence edge less the insulator's, and that for electrons is the insulator's conduction edge less the channel's. By our own rule, the glass's valence edge passes over one filled level for every 20 anions, which in oxides usually puts it 0.2 to 0.7 eV under the highest, and with nitrogen can put it further. Its conduction edge passes over up to as many empty levels that are spread over fewer than ten atoms.", "run_times": ["r²SCAN and HSE06 on the channel's crystal (8 atoms): 8 s on 16 vCPUs (Intel Xeon).", "melt, quench and vibrations of the glass with PET-MAD, 6 runs (92 atoms): 777 to 932 s each on 4 vCPUs (Intel Xeon).", "r²SCAN relaxation of the glass in the DFT code, 6 runs (92 atoms): 192 to 1,017 s each on 16 vCPUs (AMD EPYC, Intel Xeon).", "levels of the glass in the DFT code, once with HSE06 and twice with dielectric-dependent PBE0, 6 runs (92 atoms): 218 to 322 s each on 16 vCPUs (AMD EPYC).", "melt and quench of the insulator on the channel with PET-MAD, 10 runs (261 atoms): 638 to 2,493 s each on 16 vCPUs (AMD EPYC, Intel Xeon).", "r²SCAN relaxation of the stack in the DFT code, 10 runs (357 atoms): 313 to 777 s each on 16 vCPUs (AMD EPYC, Intel Xeon)."]}